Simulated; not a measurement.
{"formula": "Co4Ni4Pt", "space_group": "I4/mmm", "property": "magnetic moments under pressure", "method": {"name": "r²SCAN, from cells of slightly less and more volume with the shape and atoms relaxed, at 0 K", "program": "dft", "known_error": "In our tests of r²SCAN on three strongly magnetic metals, the net moment's fall with pressure was within 12% of the measured one in two of them, but three times too small in YFe₂, and in 29 crystals whose d ln m/d ln V was 1 or more, another meta-GGA found no magnetic order in half, and typically differed by a factor of two in the rest."}, "notes": ["The values leave out spin–orbit coupling.", "The remaining notes are on the crystal's structure and ground state.", "r²SCAN puts the magnetic metals Cr, Fe and Co too low in energy beside many of their compounds, so one that has been made can seem unstable, most of all where that element is among its competing phases.", "r²SCAN can give a metal moments that are too large, or that the real one lacks, and can choose the wrong order."], "values": {"log_moment_slope_with_log_volume": 0.46, "hydrostatic_bulk_modulus_GPa": 226}, "structure": {"cell": {"a": 7.514, "c": 3.57}, "sites": [["Co", "8i", 0.3419, 0, 0], ["Ni", "8h", 0.3278, 0.3278, 0], ["Pt", "2a", 0, 0, 0]], "relaxed_in": "r²SCAN", "starting_structure": "a calculated one from the Alexandria database"}, "ground_state": {"method": "r²SCAN", "program": "dft", "energy_above_hull_meV_per_atom": 19, "magnetic_order": "ferromagnetic"}, "notes_on_the_results": {"notes": ["With 2% less and more volume (steps of 0.02 in ln V), and the shape and atoms relaxed, in the same magnetic order, the pressure changes by +4.76 and −4.28 GPa, which is a bulk modulus of 226 GPa. Each 1% of volume changes a by 0.33% and c by 0.34%.", "The integral of the spin density's size, which is 1.39 μB per atom, changes by −0.89% when squeezed and by +0.96% when stretched, so d ln m/d ln V is 0.46. The net moment changes by −0.077 and +0.092 μB per formula unit."]}, "run_times": {"this_property": ["r²SCAN relaxation in a fixed cell, 7 runs (9 atoms, 1,029 k-points, spin-polarised): from 13 s (1 step) to 25 s (3 steps) on 16 vCPUs (AMD EPYC), summing to 2.4 min."]}}